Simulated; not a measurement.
{"reaction": "TiCl(NH2)3 → TiCl(NH2)2 + NH2", "what": "Loss of NH2 from triamidochlorotitanium as a radical, in the gas", "ligands": {"NH2": "amido"}, "about": "Each species is calculated as one uncharged molecule in vacuum, in its lowest form found, whatever its form in a real solid, liquid or vapour. Molecules are chosen to fill series, and some have never been made.", "series": ["Loss of NH2 from MCl(NH2)3 as a radical, in the gas", "Loss of X from TiClX3 as a radical, in the gas", "Loss of NH2 from Ti(NH2)3Z as a radical, in the gas", "Loss of NH2 from Ti(NH2)ₙCl₄₋ₙ as a radical, in the gas"], "method": {"program": "The DFT code, in Gaussian basis sets, with all electrons and scalar relativity (X2C).", "structures": "Shapes, conformers and spins were searched with the learned potential OrbMol-v2. The lowest few of each spin were then relaxed in PBE0-D3(BJ), which also gave the harmonic vibrations. That used x2c-TZVPPall on C and H, and the energies' basis on other atoms.", "energies": "Single points on those structures, each with a search for lower electronic states, in x2c-TZVPPall (quadruple zeta from K on) with added diffuse functions, and with no counterpoise correction. Open shells are unrestricted, and so is a singlet where that lowers it. Each species has the spin that is lowest in ωB97M-V, which is the main method. ωB97M(2) is a double hybrid. Its second-order term can fail badly for a partly filled d shell, above all in the first row.", "CCSD(T)": "On restricted Hartree–Fock orbitals, in x2c-TZVPPall, plus MP2's change on going to x2c-QZVPPall with added diffuse functions. Hf to Hg instead have cc-pwCVTZ-PP and cc-pwCVQZ-PP, with core potentials. The valence is correlated, with any shells just under it, and the rest is frozen. It isn't extrapolated to a complete basis.", "thermal_terms": "An ideal gas at 1 bar, of rigid rotors with PBE0-D3(BJ)'s unscaled harmonic vibrations. The entropy of modes under about 100 cm⁻¹ is damped by Grimme's formula. Only one conformer counts, so entropies and free energies of floppy molecules are rough. All the methods share these terms, and the spin–orbit shift.", "charges_and_bond_orders": "Intrinsic charges and spin populations come from the DFT code's own form of intrinsic atomic orbitals, and bond orders are Wiberg–Mayer indices in similar orbitals.", "spin_orbit_coupling": "Only degenerate radicals' first-order lowering is counted, from their PBE0 orbitals, or for a free atom from the DFT code's built-in PBE atom."}, "check_against_measurements": "This reaction counts as unchecked, as the check had too few cases like it. On 30 measured transition metals' bond enthalpies (nearly all to F, Cl or methyl, and none of them to Zr or Hf), ωB97M-V is off by a mean of 18 kJ/mol (4.8%), and passes the marks that were set beforehand.", "check_of_the_search": "Of 139 random reactions that were searched again, with 2.5 times the effort and other random starts, 0 of 263 species and 2 of 32 saddles came out over 4 kJ/mol lower. The largest fall in a barrier was 41 kJ/mol (13%). The reaction enthalpies moved by a mean of 0.1 kJ/mol (0.04%). That leaves out 1 whose repeat hadn't ended.", "products_less_reactants": {"enthalpy_at_298_K_kJ_per_mol": {"ωB97M-V": 336.1, "PBE0-D3(BJ)": 339.0, "r²SCAN-D4": 355.0, "ωB97M(2)": 355.0, "CCSD(T)": 358.0}, "agreement": "The 5 values agree on its sign. They span 22 kJ/mol, or 7% of ωB97M-V's.", "its_parts_kJ_per_mol": {"ωB97M-V electronic energy": 349.6, "spin–orbit shift": 0.0, "PBE0-D3(BJ) zero-point energy": -19.1, "heating to 298 K": 5.6}, "PBE0-D3(BJ)_entropy_at_298_K_J_per_mol_K": 172, "ωB97M-V_Gibbs_energy_at_1_bar_kJ_per_mol": {"298 K": 285, "500 K": 251, "700 K": 218}, "D3(BJ)_dispersion's_part_of_PBE0's_value_kJ_per_mol": 7.7}, "the_broken_bond_in_PBE0-D3(BJ)": {"ligand": "NH2", "distances_Å": {"Ti–N": 1.872}, "bond_order": 1.12, "relaxed_force_constant_N_per_m": 346, "ligand's_intrinsic_charge_e": -0.3, "ligand's_Bader_charge_e": -0.5, "electronic_energy_to_part_the_unrelaxed_fragments_kJ_per_mol": 386, "their_relaxation_afterwards_kJ_per_mol": {"the rest": -30, "the ligand": -4}}, "ceilings_on_the_rate": {"method": "A rough ceiling, as no path was searched: the equilibrium constant, times the rate at which the two products would rejoin if every collision of hard spheres 5 Å across did so, and at most kT/h. A barrier to rejoining, a change of spin or the need to line up makes the real rate lower, perhaps by powers of ten. It's the forward rate alone, in the high-pressure limit, so a small molecule at a reactor's pressure can be far slower, and a surface far faster. The rates aren't checked against measurements, and an error of 10 kJ/mol changes one 8-fold at 300 °C. The methods share their entropies, whose error can be tenfold too, and isn't in the spread.", "200 °C": {"log10_of_the_rate_per_s": {"ωB97M-V": -18.2, "PBE0-D3(BJ)": -18.5, "r²SCAN-D4": -20.3, "ωB97M(2)": -20.3, "CCSD(T)": -20.6}, "spread_across_methods_in_powers_of_ten": 2.4, "in_ωB97M-V": {"set_by": "the products' parting", "ΔH_kJ_per_mol": 335, "log10_of_the_prefactor_of_exp(−ΔH/RT)_per_s": 18.8}}, "300 °C": {"log10_of_the_rate_per_s": {"ωB97M-V": -11.8, "PBE0-D3(BJ)": -12.1, "r²SCAN-D4": -13.5, "ωB97M(2)": -13.5, "CCSD(T)": -13.8}, "spread_across_methods_in_powers_of_ten": 2.0, "in_ωB97M-V": {"set_by": "the products' parting", "ΔH_kJ_per_mol": 334, "log10_of_the_prefactor_of_exp(−ΔH/RT)_per_s": 18.7}}, "400 °C": {"log10_of_the_rate_per_s": {"ωB97M-V": -7.3, "PBE0-D3(BJ)": -7.5, "r²SCAN-D4": -8.8, "ωB97M(2)": -8.8, "CCSD(T)": -9.0}, "spread_across_methods_in_powers_of_ten": 1.7, "in_ωB97M-V": {"set_by": "the products' parting", "ΔH_kJ_per_mol": 333, "log10_of_the_prefactor_of_exp(−ΔH/RT)_per_s": 18.5}}}, "species": [{"species": "TiCl(NH2)3", "name": "triamidochlorotitanium", "formula": "H6ClN3Ti", "spin": "singlet", "starts_relaxed": {"by the learned potential": 32, "by DFT, until clearly higher": 1}, "in_PBE0-D3(BJ)": {"bonds_to_the_centre": [{"ligand": "Cl", "count": 1, "distances_Å": {"Ti–Cl": 2.238}, "bond_order": 0.84, "relaxed_force_constant_N_per_m": 209, "ligand's_intrinsic_charge_e": -0.47}, {"ligand": "NH2", "count": 3, "distances_Å": {"Ti–N": 1.872}, "bond_order": 1.12, "relaxed_force_constant_N_per_m": 346, "ligand's_intrinsic_charge_e": -0.3}], "angles_degrees": {"Cl–Ti–N": [112], "N–Ti–N": [107]}, "centre's_charge_e": {"intrinsic": 1.37, "Bader": 2.16}, "dipole_moment_D": 2.9, "highest_filled_level_eV": -7.58, "orbital_gap_eV": 6.23, "zero_point_energy_kJ_per_mol": 200.5, "entropy_at_298_K_J_per_mol_K": 377, "strongest_harmonic_infrared_bands_[cm⁻¹,km/mol]": [[441, 309], [712, 121], [734, 411], [1517, 139], [3564, 163]], "atoms_Å": "Ti 0.000 0.000 0.000; Cl -0.278 2.063 -0.820; N 1.369 -0.921 -0.884; H 1.295 -1.833 -1.308; H 2.257 -0.497 -1.116; N 0.446 0.028 1.818; H -0.017 0.625 2.489; H 1.238 -0.429 2.243; N -1.555 -1.029 -0.169; H -2.122 -1.036 -1.006; H -2.017 -1.535 0.571"}}, {"species": "TiCl(NH2)2", "name": "diamidochlorotitanium", "formula": "H4ClN2Ti", "spin": "doublet", "⟨S²⟩_in_ωB97M-V": 0.753, "starts_relaxed": {"by the learned potential": 32, "by DFT, until clearly higher": 5}, "in_PBE0-D3(BJ)": {"bonds_to_the_centre": [{"ligand": "Cl", "count": 1, "distances_Å": {"Ti–Cl": 2.235}, "bond_order": 0.87, "relaxed_force_constant_N_per_m": 210, "ligand's_intrinsic_charge_e": -0.49}, {"ligand": "NH2", "count": 2, "distances_Å": {"Ti–N": 1.888}, "bond_order": 1.08, "relaxed_force_constant_N_per_m": 331, "ligand's_intrinsic_charge_e": -0.36}], "angles_degrees": {"Cl–Ti–N": [121], "N–Ti–N": [118]}, "centre's_charge_e": {"intrinsic": 1.21, "Bader": 1.81}, "centre's_intrinsic_spin_population": 1.09, "dipole_moment_D": 3.18, "highest_filled_level_eV": -5.79, "orbital_gap_eV": 4.49, "zero_point_energy_kJ_per_mol": 131.0, "entropy_at_298_K_J_per_mol_K": 354, "strongest_harmonic_infrared_bands_[cm⁻¹,km/mol]": [[470, 270], [683, 143], [726, 224], [1523, 64], [3556, 103]], "atoms_Å": "Ti 0.000 0.000 0.000; Cl -0.465 -2.146 0.418; N 1.088 0.493 -1.462; H 1.518 -0.136 -2.127; H 1.338 1.442 -1.707; N -0.683 1.376 1.098; H -1.275 1.256 1.909; H -0.512 2.364 0.965"}}, {"species": "NH2", "name": "aminyl radical", "formula": "H2N", "smiles": "[NH2]", "spin": "doublet", "⟨S²⟩_in_ωB97M-V": 0.753}], "run_times": ["search over shapes, conformers and spins, with the learned potential OrbMol-v2, 3 runs (3 to 11 atoms): 13 to 62 s each on 4 vCPUs (AMD EPYC).", "PBE0-D3(BJ) relaxations and vibrations, in the DFT code, 3 runs (3 to 11 atoms): 11 to 626 s each on 4 vCPUs (AMD EPYC).", "single points in four functionals, with PBE0's charges and bond orders, in the DFT code, 3 runs (3 to 11 atoms): 13 to 142 s each on 4 vCPUs (AMD EPYC).", "CCSD(T) in a triple-zeta basis, and MP2 in a quadruple-zeta one, in the DFT code (11 atoms): 64 s on 16 vCPUs (AMD EPYC).", "CCSD(T) in a triple-zeta basis, and MP2 in a quadruple-zeta one, in the DFT code (8 atoms): 195 s on 8 vCPUs (AMD EPYC).", "CCSD(T) in a triple-zeta basis, and MP2 in a quadruple-zeta one, in the DFT code (3 atoms): 6 s on 4 vCPUs (AMD EPYC).", "PBE0-D3(BJ) single points of the two unrelaxed fragments, in the DFT code (8 atoms): 16 s on 4 vCPUs (AMD EPYC)."]}